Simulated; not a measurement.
{"formula": "Sr5Mo2N7", "space_group": "P-1", "property": "surface energy and band edges", "of": {"face": "(1 1 1)", "termination": "Sr, with Sr at 0.48 Å and N at 0.61 Å beneath it as cut"}, "method": {"name": "r²SCAN on a slab, with HSE06 for the band edges that are marked so", "program": "dft", "known_error": "In our tests on ten faces, ionisation energies were on average 0.4 eV off in HSE06 and 0.8 in r²SCAN, and up to 1.1 and 1.7 too low (MgO), and seven faces' affinities 0.3 and 0.4 eV off on average, and up to 0.9 and 1.2; the surface energy is untested."}, "notes": ["The band edges are the crystal's own, and leave out the face's states in the gap.", "The slab is bare and stoichiometric. A learned potential (PET-OMat) chose its cut and starting positions, from which r²SCAN relaxed it, with its middle held. A reconstruction may have been missed.", "The remaining notes are on the crystal's structure and ground state.", "The gap in r²SCAN is typically 20 to 30% too narrow, by our tests."], "caution": "Some of these results are doubtful; see the notes after them.", "values": {"surface_energy_J_per_m2": 0.79, "ionisation_energy_eV": 1.61, "electron_affinity_eV": 0.19, "ionisation_energy_hse06_eV": 1.97, "electron_affinity_hse06_eV": -0.12, "gap_at_face_eV": 0.69, "empty_surface_states_below_conduction_bottom_eV": 0.72, "tensile_surface_stress_averaged_over_directions_N_per_m": 0.4, "outer_atoms_move_out_from_slab_middle_A": {"Sr": -0.49}}, "structure": {"cell": {"a": 6.453, "b": 9.26, "c": 9.316, "alpha": 64.71, "beta": 83.38, "gamma": 89.38}, "sites": [["Sr", "2i", 0.0959, 0.2087, 0.4241], ["Sr", "2i", 0.2057, 0.4158, 0.6483], ["Sr", "2i", 0.237, 0.0115, 0.0595], ["Sr", "2i", 0.3473, 0.5904, 0.1746], ["Sr", "2i", 0.3972, 0.845, 0.7383], ["Mo", "2i", 0.0783, 0.3563, 0.0252], ["Mo", "2i", 0.3802, 0.785, 0.4134], ["N", "2i", 0.0318, 0.5518, 0.8234], ["N", "2i", 0.0892, 0.8082, 0.9645], ["N", "2i", 0.15, 0.6729, 0.3989], ["N", "2i", 0.2694, 0.9491, 0.4584], ["N", "2i", 0.3476, 0.2991, 0.0514], ["N", "2i", 0.451, 0.1359, 0.783], ["N", "2i", 0.4672, 0.3465, 0.4223]], "relaxed_in": "r²SCAN", "starting_structure": "a measured one from the Crystallography Open Database", "slab": {"atoms": 84, "thickness_A": 15.4, "surface_cell": {"a": 9.94, "b": 10.7, "gamma": 114.2}}}, "ground_state": {"method": "r²SCAN", "program": "dft", "energy_above_hull_meV_per_atom": 0, "magnetic_order": "none"}, "notes_on_the_results": {"notes": ["The ionisation energy lies outside the usual range, so it may be wrong.", "The lowest of the face's empty states lies only 0.92 eV under the vacuum level, and so may reach well outside the face.", "The cut breaks 16.5 Sr–N (2.59 to 2.93 Å) bonds per nm², besides 2.1 Sr–N (3.35 Å) contacts, for the two new faces together."]}, "run_times": {"this_property": ["The learned potential PET-OMat, first guess at the structure, which DFT may not use (28 atoms): 15 s on 4 vCPUs (AMD EPYC).", "The learned potential PET-OMat, screening and relaxations of candidate slabs, 4 runs: from 2.6 min (at most 128 atoms, 1 face) to 7.8 min (at most 128 atoms, 14 faces) on 16 vCPUs, summing to 18 min.", "r²SCAN relaxation in a fixed cell, 7 runs (cell with vacuum): from 29 s (56 atoms, 6 k-points, 6 steps) to 2.2 min (84 atoms, 24 k-points, 6 steps) on 16 vCPUs (AMD EPYC), summing to 8.5 min.", "r²SCAN single point, 15 runs: from 13 s (28 atoms, 36 k-points) to 5.0 min (84 atoms, 54 k-points, cell with vacuum) on 16 vCPUs (AMD EPYC), summing to 19 min.", "r²SCAN single point with band energies, 4 runs: from 11 s (28 atoms, 24 k-points, bands at 1 k-point) to 1.9 min (84 atoms, 20 k-points, bands at 17 k-points, cell with vacuum) on 16 vCPUs (AMD EPYC), summing to 3.8 min.", "HSE06 single point with band energies (28 atoms, 36 k-points, bands at 2 k-points): 42 s on 32 vCPUs (AMD EPYC).", "HSE06 single point, 3 runs (56 atoms, cell with vacuum): from 95 s (4 k-points) to 4.3 min (12 k-points) on 16 vCPUs (AMD EPYC), summing to 8.3 min.", "Together these used 16 vCPU-hours.", "These runs were for 4 cuts of its faces together."]}}